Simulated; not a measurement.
{"molecule": "SiMe(OMe)2", "what": "The cross section and rate for the ionisation of dimethoxo(methyl)silicon by electrons, with its polarisability, in the gas", "formula": "C3H9O2Si", "ligands": {"Me": "methyl", "OMe": "methoxo"}, "about": "Each species is calculated as one molecule in vacuum, in its lowest form found. Molecules are chosen to fill series, and some have never been made.", "series": ["The ions of MMe(OMe)2, in the gas", "The ions of Si(OMe)2X, in the gas", "The ions of SiMeX2, in the gas", "The ions of SiMeₙ(OMe)2, in the gas", "The ions of SiMe₃₋ₙ(OMe)ₙ, in the gas", "The ions of SiMe(OMe)ₙ, in the gas"], "method": {"structure": "The lowest form found of the neutral, a doublet, from starts that the learned potential OrbMol-v2 proposed. It was relaxed in ωB97X-D3(BJ), in PySCF.", "cross_section": "The binary-encounter-Bethe (BEB) model of Kim and Rudd (Phys. Rev. A 50, 3954), a formula with no fitted constant, on the binding and kinetic energies of Hartree–Fock orbitals from PySCF 2.15.1. Those are in def2-TZVP. The level with the largest share (97%) of the orbital that ωB97X-D3(BJ)'s ion lacks is moved to ωB97M-V's vertical ionisation energy, as is any that lies above that, and the others keep Hartree–Fock's energies, which are often too deep. The rates depend strongly on those levels, so they're rougher than the peak. It's the total over all the ions that a collision gives, but leaves out excitation followed by autoionisation. Orbitals of like energies are listed together. Atoms beyond Ne have that basis uncontracted, and SBKJC core potentials, after Huo and Kim (Chem. Phys. Lett. 319, 576). Ionisation from those cores is left out.", "on_G₀W₀'s_levels": "The same sum, on ωB97X-D3(BJ)'s orbitals in that basis, with their binding energies from PySCF's G₀W₀ (density-fitted, by analytic continuation), and with no level moved. Each estimates a band of the photoelectron spectrum, without spin–orbit coupling, though beyond about 20 eV a real band often breaks up into satellites. Levels that DFT puts deeper than 40 eV only keep DFT's energies, and are marked so. A level's make-up is Löwdin's, in the free atoms' orbitals. Each spin has levels of its own, which only roughly stand for the ion's multiplets.", "dipole_and_polarisability": "ωB97M-V without its VV10 term, in PySCF, with all electrons in x2c-TZVPPall and diffuse functions. The polarisability is the electronic part alone, from the dipole in small static fields."}, "checks_against_measurements": ["On 13 measured peak cross sections of main-group molecules (etchants, CO2 and halides of Si, Ga, Ge and Sn), BEB on Hartree–Fock's levels is off by a mean of 1.54 Å² (20.6%), and it misses the limits that were set beforehand (20% in values, 50% in their differences, and 85% of those with the right sign). Its mean signed error is -9.8%, and its largest is 3.71 Å². Its differences between related molecules are 38% off, and 10 of the 11 that are clearly not zero have the right sign. On those 13, BEB on G₀W₀'s levels is off by 22.7%, and misses the limits too. On 7 more (alcohols, oxides of nitrogen and C2H2), which are too few to judge, the two are off by 12.5% and 20.6%, or 16.1% and 19.5% with a rough value for SiMe4.", "The rates, and the cross sections away from the peak, aren't checked.", "On 240 measured photoelectron bands up to 20 eV, of 50 small closed-shell molecules with no metal (matched in order), G₀W₀ is off by a mean of 0.24 eV (1.6%) and at most 1.0 eV, which passes the limit of 3% that was set beforehand. On 58 measured first bands of closed shells, many with heavy atoms, G₀W₀ is off by a mean of 0.15 eV (1.3%) and at most 0.5 eV, which passes the limit of 3% that was set beforehand. Radicals' aren't checked.", "On 16 measured polarisabilities (of hydrides, halides, three metallocenes and OsO4), ωB97M-V is off by a mean of 0.31 Å³ (3.6%), which passes the limit of 6% that was set beforehand, as do its trends. It had no case like this one, so this counts as unchecked."], "vertical_ionisation_energy_eV": {"ωB97M-V": 7.27, "PBE0-D3(BJ)": 7.44, "r²SCAN-D4": 7.42, "B2GP-PLYP-D3(BJ)": 7.35, "CCSD(T)": 7.39}, "Hartree–Fock_orbitals_[binding_eV,kinetic_eV,electrons]": [[8.6, 27.0, 1, "moved to the ionisation energy"], [12.0, 54.6, 2], [12.5, 40.1, 1], [12.6, 51.2, 1], [12.9, 42.8, 1], [13.0, 38.3, 1], [13.0, 49.6, 1], [13.4, 37.5, 1], [13.6, 44.6, 1], [13.9, 38.9, 1], [14.8, 26.8, 3], [15.1, 24.5, 1], [16.6, 37.9, 4], [17.1, 36.9, 3], [17.5, 35.0, 1], [17.8, 44.3, 2], [19.1, 40.1, 1], [19.6, 38.6, 1], [25.0, 37.9, 2], [25.0, 42.3, 2], [25.9, 34.2, 2], [36.5, 69.5, 3], [37.0, 67.5, 1], [306.3, 436.0, 6], [559.1, 794.4, 4]], "BEB_cross_section_Å²": {"8 eV": 0.115, "10 eV": 0.434, "12 eV": 0.705, "15 eV": 1.67, "20 eV": 4.43, "30 eV": 9.01, "50 eV": 13.1, "70 eV": 14.1, "100 eV": 13.9, "200 eV": 11.3, "500 eV": 6.73, "1000 eV": 4.11}, "its_peak": {"eV": 80, "Å²": 14.2}, "BEB_rate_coefficient_for_Maxwellian_electrons_m³_per_s": {"kT = 2 eV": {"value": 5.1e-16, "with_the_methods'_highest_and_lowest_ionisation_energies": [4.6e-16, 5.1e-16]}, "kT = 3 eV": {"value": 3e-15, "with_the_methods'_highest_and_lowest_ionisation_energies": [2.8e-15, 3e-15]}, "kT = 5 eV": {"value": 1.7e-14, "with_the_methods'_highest_and_lowest_ionisation_energies": [1.7e-14, 1.7e-14]}, "kT = 10 eV": {"value": 9.1e-14, "with_the_methods'_highest_and_lowest_ionisation_energies": [9e-14, 9.1e-14]}}, "on_G₀W₀'s_levels": {"G₀W₀_levels_[binding_eV,kinetic_eV,electrons,make-up]": [[7.7, 29.5, 1, "42% Si 3p, 21% Si 3s"], [10.7, 58.3, 2, "74% O 2p"], [11.4, 54.8, 1, "68% O 2p"], [11.5, 47.4, 1, "56% O 2p"], [11.7, 46.7, 1, "53% O 2p, 20% C 2p"], [11.7, 54.0, 1, "64% O 2p"], [12.2, 38.0, 1, "38% C 2p, 30% O 2p"], [12.4, 42.2, 2, "35% O 2p, 32% C 2p"], [12.8, 38.7, 1, "41% C 2p, 22% O 2p"], [14.1, 28.8, 2, "56% C 2p, 36% H 1s"], [14.3, 25.2, 2, "57% C 2p, 35% H 1s"], [15.4, 35.6, 4, "47% C 2p, 26% O 2p"], [15.9, 34.2, 4, "43% C 2p, 29% O 2p"], [16.4, 45.5, 2, "49% O 2p, 29% C 2p"], [17.7, 39.2, 2, "41% O 2p, 26% C 2p"], [22.3, 39.5, 2, "46% C 2s, 36% H 1s"], [22.4, 44.2, 2, "38% C 2s, 31% H 1s"], [23.1, 34.7, 2, "42% C 2s, 29% H 1s"], [31.0, 69.7, 3, "66% O 2s"], [31.5, 67.2, 1, "65% O 2s"], [280.3, 435.6, 6, "99% C 1s", "DFT's"], [522.8, 793.8, 4, "100% O 1s", "DFT's"]], "BEB_cross_section_Å²": {"8 eV": 0.0351, "10 eV": 0.3, "12 eV": 0.692, "15 eV": 2.08, "20 eV": 5.46, "30 eV": 10.6, "50 eV": 14.9, "70 eV": 15.9, "100 eV": 15.6, "200 eV": 12.5, "500 eV": 7.41, "1000 eV": 4.51}, "its_peak": {"eV": 76, "Å²": 15.9}, "BEB_rate_coefficient_for_Maxwellian_electrons_m³_per_s": {"kT = 2 eV": 4.7e-16, "kT = 3 eV": 3.3e-15, "kT = 5 eV": 2e-14, "kT = 10 eV": 1.1e-13}, "agreement": "Its first level, at 7.72 eV, is 6% above ωB97M-V's vertical ionisation energy. Its peak is 12% above that on Hartree–Fock's levels, and its rate at kT = 3 eV is 9% above theirs."}, "in_ωB97M-V": {"dipole_moment_D": 1.44, "mean_polarisability_Å³": 11.7}, "atoms_in_ωB97X-D3(BJ)_Å": "Si 0.000 0.000 0.000; C 1.550 -0.537 0.884; H 1.429 -1.547 1.302; H 2.410 -0.535 0.199; H 1.754 0.164 1.709; C -2.560 0.313 0.897; O -1.209 -0.042 1.125; H -2.901 0.009 -0.108; H -2.705 1.401 1.004; H -3.190 -0.196 1.643; C -0.608 2.320 -1.311; O 0.296 1.522 -0.570; H -0.033 3.047 -1.904; H -1.219 1.713 -2.004; H -1.285 2.875 -0.640", "run_times": ["ωB97X-D3(BJ) relaxations of a neutral species, with its vibrations, and its single points in four functionals and with spin–orbit coupling, and its ions at that structure, its Hartree–Fock orbitals and its dipole in small fields, in PySCF (15 atoms): 521 s on 8 vCPUs (Intel Xeon).", "ωB97X-D3(BJ) single points of a neutral and its cation, with the neutral's Hartree–Fock orbitals and G0W0 levels, in PySCF (15 atoms): 73 s on 4 vCPUs (AMD EPYC)."]}